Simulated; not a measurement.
{"formula": "Zr9In2Sn", "space_group": "P4/mmm", "property": "Mössbauer parameters", "of": {"nucleus": "119Sn"}, "method": {"name": "r²SCAN", "program": "dft", "known_error": "In our tests its isomer shifts missed 27 measured ones by 0.12 mm/s on average, and its splittings were typically a quarter off, and too large for tin(II)."}, "notes": ["The parameters are for atoms at rest. Velocities are for the γ ray of 23.87 keV. The splitting has the sign of eQVzz, for the excited level's tabulated quadrupole moment Q of −132 mb (Stone, IAEA, INDC(NDS)-0833, 2021).", "The isomer shift is against CaSnO₃ or SnO₂, from the density at the nucleus by a straight line that is fitted to the measured shifts of 27 sites. How well it ranks similar crystals hasn't been tested.", "Spin–orbit coupling is left out, which can move the gradients at and beside In and Sn. In our tests it moved some heavy elements' by next to nothing, and Bi's in Bi₂Se₃ by over half."], "structure": {"cell": {"a": 4.467, "c": 13.376}, "sites": [["Zr", "1a", 0, 0, 0], ["Zr", "2e", 0, 0.5, 0.5], ["Zr", "2g", 0, 0, 0.3335], ["Zr", "4i", 0, 0.5, 0.1657], ["In", "2h", 0.5, 0.5, 0.3333], ["Sn", "1c", 0.5, 0.5, 0]], "relaxed_in": "r²SCAN", "starting_structure": "a guess, made by putting other elements into another crystal's structure, and relaxing or resizing it with learned potentials"}, "values": {"sites": {"Sn": {"isomer_shift_mm_per_s": 1.48, "quadrupole_splitting_mm_per_s": -0.04, "Vzz_1e21_V_per_m2": 0.5, "asymmetry": 0, "Vzz_axis": "along c"}}}, "ground_state": {"method": "r²SCAN", "program": "dft", "energy_above_hull_meV_per_atom": 10, "magnetic_order": "none"}, "notes_on_the_results": {"notes": ["At Sn, a coarser mesh of k-points changes the quadrupole splitting by 0.01 mm/s.", "By Löwdin's projections, Sn's valence shell holds 1.29 s and 3.17 p electrons, of which the p orbital along the axis of Vzz holds 1.05 electrons, and the two across it 1.06 each on average. These counts move charge from anions to cations, so they compare only between sites with like neighbours, and to about 0.03 electron. In our tests an imbalance of under 0.2 electron followed the gradient poorly. In a few test crystals an s electron was worth about +3.6 mm/s of shift, and a p electron −0.4."]}, "run_times": {"this_property": ["r²SCAN single point with electric field gradients (12 atoms, 726 k-points): 12 s on 16 vCPUs (AMD EPYC).", "r²SCAN single point with electric field gradients (12 atoms, 324 k-points): 23 s on 4 vCPUs (AMD EPYC).", "r²SCAN single point (12 atoms, 324 k-points): 40 s on 4 vCPUs (AMD EPYC).", "Together these used 7.4 vCPU-minutes."]}}